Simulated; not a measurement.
{"formula": "Ca4NiO6", "space_group": "R-3c", "property": "surface energy and band edges", "of": {"face": "(0 1 -1 2)", "terminations": ["O, with 2 Ca at 1.23 Å beneath it as cut", "O, with Ca at 1.02 Å beneath it as cut"]}, "method": {"name": "r²SCAN+U (U = 2.4 eV on Ni) on a slab", "program": "dft"}, "notes": ["The cut isn't flat, but goes round some atoms.", "The cut breaks 27.4 Ca–O (2.28 to 2.57 Å) and 3.4 Ni–O (1.91 Å) bonds per nm², for the two new faces together.", "The slab's two sides differ, so its energy and stress are their means, and any pair of numbers is in the order of the terminations.", "With a U, the d or f electrons at a face may have several states, and no other was sought.", "The slab is bare and stoichiometric. A learned potential (PET-OMat) chose its cut.", "The remaining notes are on the crystal's structure and ground state.", "In a compound of low-spin Fe, Co or Ni without moments, the gap in r²SCAN+U can be too wide as well as too narrow."], "caution": "Some of these results are doubtful; see the notes after them.", "values": {"mean_surface_energy_J_per_m2": null, "ionisation_energy_eV": null, "electron_affinity_eV": null}, "structure": {"cell": {"a": 9.094, "c": 11.077}, "sites": [["Ca", "6a", 0, 0, 0.25], ["Ca", "18e", 0.3715, 0, 0.25], ["Ni", "6b", 0, 0, 0], ["O", "36f", 0.0297, 0.1847, 0.4005]], "relaxed_in": "r²SCAN+U (U = 2.4 eV on Ni)", "starting_structure": "a guess, made by putting other elements into another crystal's structure, and relaxing or resizing it with learned potentials", "slab": {"atoms": 110, "thickness_A": 22.7, "surface_cell": {"a": 6.42, "b": 9.09, "gamma": 90.0}}}, "ground_state": {"method": "r²SCAN+U", "program": "dft", "energy_above_hull_meV_per_atom": 4, "magnetic_order": "none"}, "notes_on_the_results": {"notes": ["As cut, the slab has an electric field inside, from a polar cut or from charge that passes between its sides, and it wasn't relaxed. Another termination of this face needn't have one. Such a field tilts a slab's levels, and makes its energy depend on its thickness. So its figures are unreliable, and none is given as a value."], "on_the_method": {"known_error": "None applies, since it gives no value."}}, "run_times": {"this_property": ["The learned potential PET-OMat, first guess at the structure, which DFT may not use (22 atoms): 10 s on 4 vCPUs (AMD EPYC).", "The learned potential PET-OMat, screening and relaxations of candidate slabs, 4 runs: from 78 s (at most 128 atoms, 1 face) to 6.2 min (at most 128 atoms, 12 faces) on 16 vCPUs (AMD EPYC), summing to 14 min.", "r²SCAN+U relaxation in a fixed cell, 9 runs (cell with vacuum): from 25 s (66 atoms, 6 k-points, 5 steps) to 4.5 min (132 atoms, 16 k-points, 7 steps) on 16 vCPUs (AMD EPYC), summing to 12 min.", "r²SCAN+U single point, 16 runs: from 16 s (66 atoms, 4 k-points, cell with vacuum) to 5.3 min (132 atoms, 36 k-points, cell with vacuum) on 16 vCPUs (AMD EPYC), summing to 24 min.", "r²SCAN+U single point, 4 runs: from 13 s (22 atoms, 4×4×4 k-mesh) to 30 s (44 atoms, 4 k-points, cell with vacuum) on 4 vCPUs (AMD EPYC), summing to 85 s.", "r²SCAN+U single point with band energies, 4 runs (cell with vacuum): from 74 s (66 atoms, 16 k-points, bands at 20 k-points) to 6.2 min (132 atoms, 36 k-points, bands at 14 k-points) on 16 vCPUs (AMD EPYC), summing to 12 min.", "r²SCAN+U single point with band energies (22 atoms, 32 k-points, bands at 1 k-point): 10 s on 4 vCPUs (AMD EPYC).", "HSE06 single point, 5 runs: from 18 s (22 atoms, 32 k-points) to 10 min (88 atoms, 9 k-points, cell with vacuum) on 16 vCPUs (AMD EPYC), summing to 14 min.", "Together these used 20 vCPU-hours.", "These runs were for 5 cuts of its faces together."]}}